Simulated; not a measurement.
{"formula": "SrAl2GeO6", "space_group": "C2/c", "property": "point defect", "of": {"defect": "Sr vacancy"}, "method": {"name": "r²SCAN supercell at one k-point, searched from several starting structures in PBEsol, corrected for its size, and set against HSE06's band edges", "program": "VASP 6.6.1, with our DFT code for the band edges and the permittivity, and pydefect 0.10.1 for the correction", "known_error": "This sort of defect wasn't checked systematically, but donors' levels deeper than 0.1 eV were 0.4 eV from measured ones on average, and anion vacancies' 0.6 eV, and localised holes were up to 0.8 eV too deep; formation energies were 0.5 eV off for Schottky and Frenkel pairs, nearly all in halides, and a like calculation of neutral oxygen vacancies was 0.8 eV off."}, "notes": ["Charges from +2 to −2 were calculated, in a supercell of 80 atoms whose images lie 10.2 Å apart. There, at one mean-value k-point, away from Γ, VASP relaxed 37 defect structures with PBEsol, and then, with r²SCAN, the best at each charge that the defect held. A relaxation stops, often at its first step in the second functional, once it is predicted to gain under 4 meV more in the first or 8 meV in the second, and that gain is counted. One that runs out of steps may have up to 50 meV left. The size correction (after Kumagai and Oba) uses a static permittivity of 6.3 to 8.3 by axis.", "The remaining notes are on the crystal's structure and ground state.", "The gap in r²SCAN is typically 20 to 30% too narrow, by our tests."], "caution": "Some of these results are doubtful; see the notes after them.", "values": {"host_band_gap_eV": 5.61, "stable_charges": [0, -1, -2], "further_charges_may_be_stable": true, "transition_levels": [{"charges": "0/-1", "above_valence_band_eV": null, "below_conduction_band_eV": null}, {"charges": "-1/-2", "above_valence_band_eV": 2.16, "below_conduction_band_eV": 3.45, "kind": "hole localised at the defect"}], "formation_energy_with_fermi_level_at_valence_band_top_eV": {"0": null, "-1": 5.5, "-2": 7.67}, "formation_energy_with_fermi_level_in_mid_gap_eV": 2.05, "growth_for_these_energies": {"favours_the_defect": "most", "chemical_potentials_from_elements_at_0_K_eV": {"Sr": -5.87}, "in_equilibrium_with": ["the phases into which the crystal would decompose, in its place", "O₂ gas at 1000 K and 1 bar", "solid SrAl₁₂O₁₉ from the Materials Project", "solid Sr₂Al₂GeO₇ (structure by analogy)", "solid Sr₃Al₂Ge₄O₁₄ from our own calculations"]}, "opposite_growth": {"chemical_potentials_from_elements_at_0_K_eV": {"Sr": -4.11}, "in_equilibrium_with": ["the phases into which the crystal would decompose, in its place", "elemental Ge", "solid SrAl₁₂O₁₉ from the Materials Project", "solid Sr₂Al₂GeO₇ (structure by analogy)", "solid Sr₃Al₂Ge₄O₁₄ from our own calculations"], "adds_to_formation_energy_eV": 1.76}, "unpaired_electrons": {"-1": 1, "-2": 0}, "capture_of_a_carrier": {"charge_before": -1, "captures": "electron", "zero_phonon_line_eV": 3.45, "relaxation_energy_eV": 1.33, "mean_phonon_energy_meV": 66, "huang_rhys_factor": 20.1, "classical_barrier_to_nonradiative_capture_eV": 0.84, "emission_peak_if_radiative_eV": 2.12, "emission_width_at_300_K_eV": 0.76}}, "structure": {"cell": {"a": 9.625, "b": 10.931, "c": 5.618, "beta": 110.07}, "sites": [["Sr", "4e", 0, 0.1542, 0.25], ["Al", "8f", 0.2362, 0.08, 0.8419], ["Ge", "4e", 0, 0.6947, 0.25], ["O", "8f", 0.0779, 0.3739, 0.0439], ["O", "8f", 0.1354, 0.2117, 0.698], ["O", "8f", 0.179, 0.0229, 0.0849]], "relaxed_in": "r²SCAN", "starting_structure": "a calculated one from the Alexandria database"}, "ground_state": {"method": "r²SCAN", "program": "our DFT code", "energy_above_hull_meV_per_atom": 60, "magnetic_order": "none"}, "notes_on_the_results": {"notes": ["Aligned by the mean electrostatic potential, HSE06's valence-band top lies 0.83 eV below r²SCAN's, and its conduction-band bottom 0.29 eV above r²SCAN's, whose gap is 4.49 eV with the supercell's settings. Unless it is said below, a deep level stays put while those edges move, so its depth changes by that edge's shift.", "The level (0/−1) isn't given: a further hole may well be held like the one before it, but this method can't show how deeply. At the level (−1/−2) the hole is localised on a single O (one with 1 Al and 1 Ge neighbours). Its energy is taken from the orbital that it empties, in the distorted cell with that orbital filled, since r²SCAN would spread it out, and moves with the valence-band top from r²SCAN to HSE06. It isn't known whether the defect can turn positive.", "At a charge of −2, its 8 nearest O (at first 2.49 to 2.88 Å away) move by up to 0.3 Å outwards. At a charge of −1 the defect has the localised hole. 73% of its orbital is on one O, with 18% on another O nearby. The first O's bond to Al, of 1.75 Å, lengthens by 0.10 Å, and its bond to Ge, of 1.75 Å, lengthens by 0.07 Å.", "At a charge of 0 it or the atoms near it can rearrange, but the best such structure that was found misses being stable by 0.34 eV where it comes nearest: one O atom nearby moves 1.4 Å, and then has 1 Ge at 1.84 Å and 2 Al at 1.85 to 1.91 Å, while 2 other O atoms move 0.7 to 1.1 Å, and two O have formed a bond of 1.51 Å.", "These energies put the crystal 60 meV per atom above its competing phases of other formulas, so it is taken as level with them, which narrows the chemical potentials' range or fixes them.", "At a charge of −1 the defect can capture an electron from the conduction-band bottom, which frees 3.45 eV. The atoms then move, by 3.3 amu^½ Å in mass-weighted distance, and give 1.33 eV to phonons, so the emission peaks at 2.12 eV. Of that relaxation, 0.39 eV is the correction for the cell's size, mostly for the ions' polarisation beyond it. The motion and its forces are only those within the cell. By the forces that set off that motion, the phonons' mean energy is 66 meV, and so the Huang–Rhys factor is 20. That makes the band 0.70 eV wide at half its height in the cold, and 0.76 eV at 300 K. The two states' parabolas cross 0.84 eV up, which is the classical barrier to capture without light. Any error in HSE06's gap passes into these energies. Stiff modes rule the phonons' mean energy, so the Huang–Rhys factor is a lower bound. The electron is taken from its band's edge, though by this method it first traps itself in this crystal, by 0.81 eV, which would lower the zero-phonon line by as much. In our tests in GaN, this method's emission peaks were 0.15 to 0.9 eV too low.", "At a charge of +1 and 0 at least one starting structure didn't settle, or rearranged the whole cell, and is left out. At a charge of 0 or above, the vacancy's holes can bond the anions around it in many ways. So further starting structures brought those anions together, or moved one towards the empty site. The most promising new structures, if any, were also relaxed in r²SCAN, and count where it finds them clearly lower. A still lower one isn't ruled out.", "These further numbers aren't settled. By r²SCAN's own states, at +2, +1, 0, −1 and −2, without the trapped one, (0/−2) lies 1.04 eV above the valence-band top, and the metastable (0/−1) lies 1.36 eV above the valence-band top. A carrier in a wide orbital is counted from its band edge there, and moves with it from r²SCAN to HSE06. The energy of so spread a hole depends on the cell. At its one k-point, the perfect crystal's highest filled level lies 0.17 eV below the valence-band top.", "By this method a hole also traps itself in the perfect crystal, by 0.72 eV, so no more than the rest of its depth binds it to the defect.", "These numbers aren't settled, and are only for information. With the Fermi level at the valence-band top, the formation energy came out at 5.25 eV or less at a charge of 0. A bound isn't a run's energy, but that of the next charge with a weakly bound carrier added.", "With the Fermi level at the valence-band top, the formation energy is 5.77 eV at a charge of +2. By these runs that charge is never stable, and in a larger cell the defect may not keep it.", "O₂ is taken as no richer than at 1000 K and 1 bar, and all else is at 0 K. With the Fermi level less than 1.78 eV below the conduction-band bottom its energy is below zero, so it would form until it had pushed the Fermi level back. No growth is in equilibrium with so unstable a crystal. Its own atoms' chemical potentials are on average 0.06 eV higher than those that are used, and one element's may be many times that, which would shift the formation energies, but not the levels.", "Only the nearest neighbours are listed, so longer bonds may be left out. HSE06 often makes so wide a gap too narrow, by a few tenths of an eV or, in the widest, by over 2 eV, so levels may lie further from one edge or both than is given, and one just inside the true gap may be missed. The edges' error also passes into the formation energies of charged states, and of those with a shallow or localised carrier."]}, "run_times": {"this_property": ["Our DFT code, r²SCAN single point (20 atoms, 36 k-points): 25 s on 4 vCPUs (Intel Xeon).", "Our DFT code, HSE06 single point (20 atoms, 24 k-points): 62 s on 16 vCPUs (Intel Xeon).", "Our DFT code, r²SCAN single point with band energies (20 atoms, 75 k-points, bands at 4 k-points): 32 s on 4 vCPUs (Intel Xeon).", "Our DFT code, r²SCAN DFPT Γ-point phonons, permittivity and Born charges with their ground state (20 atoms, 36 k-points, further k-points of its own for the field's response): 82 s on 16 vCPUs (Intel Xeon).", "pydefect, finite-size charge corrections, 35 runs: 1 to 5 s each on 4 vCPUs, summing to 85 s.", "Its runs, timed or not, include those on the perfect crystal, and any on an element, but not those behind its hull of competing phases."]}}